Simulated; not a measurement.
{"formula": "Ba2ZnF6", "space_group": "I4/mmm", "property": "band gap", "method": {"name": "HSE06, without phonons or spin–orbit coupling, but for the values that name the coupling", "program": "dft", "known_error": "In our tests on 19 halides to which it gave over 6 eV, HSE06 was 2 eV narrower than the measured gap on average."}, "notes": ["Coordinates of k are in the reciprocal axes of the conventional cell."], "values": {"band_gap_eV": 7.34, "gap_type": "indirect", "valence_top_at": "zone-boundary point k = (0.5, 0.5, 0)", "conduction_bottom_at": "Γ", "least_direct_gap_eV": 8.12, "least_direct_gap_at": "Γ", "band_gap_with_spin_orbit_eV": 7.34}, "structure": {"cell": {"a": 4.123, "c": 15.961}, "sites": [["Ba", "4e", 0, 0, 0.3496], ["Zn", "2a", 0, 0, 0], ["F", "4c", 0, 0.5, 0], ["F", "4d", 0, 0.5, 0.25], ["F", "4e", 0, 0, 0.1212]], "relaxed_in": "r²SCAN", "starting_structure": "a calculated one from the Materials Project"}, "ground_state": {"method": "r²SCAN", "program": "dft", "energy_above_hull_meV_per_atom": 4, "band_gap_eV": 5.71, "magnetic_order": "none"}, "notes_on_the_results": {"notes": ["Spin–orbit coupling doesn't change the gap in r²SCAN on this structure, and so is taken not to change HSE06's."]}, "run_times": {"this_property": ["HSE06 single point with band energies (9 atoms, 75 k-points, bands at 1 k-point): 25 s on 16 vCPUs (AMD EPYC).", "r²SCAN+SOC single point with band energies (9 atoms, 64 k-points, with a search for the band edges): 26 s on 16 vCPUs (AMD EPYC).", "Together these used 14 vCPU-minutes.", "Of these, the runs added for a study of the band edges with spin–orbit coupling used 6.9 vCPU-minutes."]}}